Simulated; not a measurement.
{"formula": "SrAu2SiSe4", "space_group": "I222", "property": "relaxed structure and formation energy", "method": {"name": "r²SCAN+rVV10", "program": "our DFT code", "known_error": "On compounds with a large volume per atom in our tests, it missed measured formation enthalpies by 0.06 eV per atom and volumes by 1.7% on average. Its competing phases and elements may have used one too. Put on one zero, their energies agreed within 0.13 meV per atom in nine of ten, but about one magnetic run in fifty ended in another state."}, "notes": ["A learned potential took the relaxation's first steps, and DFT finished it. No distortion of lower symmetry was looked for, except any that an order of spins or orbitals brings, so the crystal may be unstable against one.", "The values with spin–orbit coupling rest on a further run, with no atom moved. All the others leave it out. In our tests on six compounds, our DFT code and VASP differed by 0.01 eV per atom on average in the coupling's effect on the formation energy.", "The hull is built from a list of measured and predicted phases of these elements, in the same method. Most of those were relaxed by a learned potential and then loosely by DFT, which in a few left the potential's cell as it was.", "In our tests the cohesive energies of 22 transition metals missed by 0.4 eV per atom on average, and a compound carries its elements' errors in proportion.", "Our list of phases has no other structure of this formula, so none was compared."], "caution": "Some of these results are doubtful; see the notes after them.", "values": {"formation_energy_eV_per_atom": -0.775, "energy_above_hull_meV_per_atom": 49, "cohesive_energy_eV_per_atom": 3.92, "band_gap_eV": 0.92, "gap_is_direct": false, "least_direct_gap_eV": 1.33, "density_g_per_cm3": 6.62, "volume_Å3_per_atom": 25.9, "magnetic_order": "none", "formation_energy_with_spin_orbit_eV_per_atom": -0.761, "band_gap_with_spin_orbit_eV": 0.87, "least_direct_gap_with_spin_orbit_eV": 1.29, "dimensions_of_bonding": 3, "is_polar": false, "nearest_neighbours_Å": {"Si–Se": 2.3, "Au–Se": 2.45, "Sr–Se": 3.15}, "neighbours": {"Sr": "8 Se (4 at 3.15 and 4 at 3.62 Å)", "Au": "4 Se (2 at 2.45 and 2 at 3.18 Å, the nearest two 173° apart) and 1 Au at 2.93 Å [AuSe₄, with angles of 82, 100, 141 and 173°; 2 more Se at 3.70 Å]", "Si": "4 Se at 2.30 Å [SiSe₄ tetrahedron, angles 106 to 113°]", "Se": "1 Si at 2.30 Å, 2 Au at 2.45 and 3.18 Å and 2 Sr at 3.15 and 3.62 Å"}, "shortest_distances_of_other_pairs_Å": {"Au–Si": 3.6, "Sr–Si": 3.85}, "lowest_mixture_of_other_formulas": [{"formula": "Sr2SiSe4", "space_group": "P2_1", "share_of_atoms": 0.438, "formation_energy_eV_per_atom": -1.618, "structure_is_from": "our own calculations"}, {"formula": "AuSe", "space_group": "C2/m", "share_of_atoms": 0.25, "formation_energy_eV_per_atom": -0.088, "structure_is_from": "the Materials Project"}, {"formula": "SiSe2", "space_group": "P2_1/c", "share_of_atoms": 0.188, "formation_energy_eV_per_atom": -0.504, "structure_is_by_analogy": true}, {"formula": "Au", "share_of_atoms": 0.125}], "energy_above_that_mixture_meV_per_atom": 49}, "structure": {"cell": {"a": 6.576, "b": 7.699, "c": 8.185}, "sites": [["Sr", "2a", 0, 0, 0], ["Au", "4h", 0.5, 0.3099, 0], ["Si", "2d", 0, 0.5, 0], ["Se", "8k", 0.1938, 0.3285, 0.1693]], "relaxed_in": "r²SCAN+rVV10", "before_relaxation": {"source": "a calculated one, made by putting other elements into a structure from the Materials Project or the Crystallography Open Database and relaxing it with the learned potential PET-OMat", "space_group": "I222", "cell": {"a": 6.653, "b": 7.795, "c": 8.513}, "sites": [["Sr", "2a", 0, 0, 0], ["Au", "4h", 0.5, 0.3092, 0], ["Si", "2d", 0, 0.5, 0], ["Se", "8k", 0.1938, 0.326, 0.1626]]}}, "notes_on_the_results": {"notes": ["Through its 8 Se, Sr shares edges with 8 Au and 2 Si, and corners with 8 Sr and 4 Si. Through its 4 Se, Au shares edges with 4 Sr, and corners with 4 Au (Au–Se–Au 142°) and 4 Si. Through its 4 Se, Si shares edges with 2 Sr, and corners with 4 Sr and 8 Au.", "The strongest bonds, judged by their lengths, form a three-dimensional network, which would be layers without the Sr–Se bonds of 3.62 Å or more.", "The formation energy is relative to fcc Sr (ferromagnetic in r²SCAN+rVV10, unlike the real metal; the moments lower that metal by about 8 meV per Sr atom), fcc Au, diamond Si and trigonal Se.", "The SiSe₂ in the mixture lies 15 meV per atom below a measured form, which is in space group Ibam (COD 2107125).", "No moments survive from a start with parallel spins.", "The band gap is indirect, from the zone-boundary point k = (0, 0, 1) to Γ. The least direct gap lies at the zone-boundary point k = (0, 0, 1). Here k is in the reciprocal axes of the conventional cell.", "At its size, the gap in r²SCAN+rVV10 is typically 20 to 40% too narrow, by our tests, and can be under half the real one."]}, "run_times": {"relaxation_and_ground_state": ["Our DFT code, r²SCAN+rVV10 single point, 3 runs (8 atoms): from 13 s (4×4×4 k-mesh) to 24 s (6×6×6 k-mesh) on 4 vCPUs (AMD EPYC), summing to 55 s.", "Our DFT code, r²SCAN+rVV10 relaxation, 3 runs (8 atoms): from 10 s (192 k-points, 2 steps) to 13 s (96 k-points, 6 steps) on 16 vCPUs (AMD EPYC), summing to 35 s.", "Our DFT code, r²SCAN+rVV10 single point with band energies (8 atoms, 108 k-points, bands at 95 k-points): 10 s on 16 vCPUs (AMD EPYC).", "Our DFT code, r²SCAN+rVV10 single point with band energies (8 atoms, 108 k-points, bands at 8 k-points): 17 s on 4 vCPUs (AMD EPYC).", "Our DFT code, r²SCAN+rVV10+SOC single point with band energies (8 atoms, 4×4×4 k-mesh, bands at 10 k-points): 19 s on 16 vCPUs (AMD EPYC).", "Together these used 22 vCPU-minutes."]}}